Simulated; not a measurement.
{"formula": "Y6PdSe5", "space_group": "C2/m", "property": "optical response and colour of a metal", "method": {"name": "r²SCAN", "program": "dft", "known_error": "In our tests on 21 metals, its reflectance near 633 nm missed the measured one by 4 percentage points in the median, but by 19 to 28 in copper, TiN and AuAl₂, and in an earlier test by 38 in VN."}, "notes": ["The spectrum is that of independent particles, without local fields or spin–orbit coupling. The free electrons' damping isn't calculated, but taken as 0.1 eV. The transitions between bands are smeared by 0.1 eV, and their lifetimes, which would smooth peaks and dips, are left out.", "A reflectance is a flat surface's at normal incidence, and the colour is that of its mirror reflection in daylight. They and ε are means over polarisations. The film is free-standing and has that mean ε, and the sunlight is AM1.5G. The sphere is far smaller than the wavelength, and a value for a range is a mean over photon energy.", "The lowest plasmon is taken as the first energy at which ε₁ rises through zero with an ε₂ under 2, or under 5 if that zero is sharp. The strongest peak of energy loss can lie far higher. Over 8 eV ε₁ often grazes zero, so the plasmon can be many eV wide, and another zero could have counted. Its energy hasn't been tested against measurement."], "values": {"unscreened_plasma_energy_of_free_electrons_eV": 1.88, "least_unscreened_plasma_energy_over_polarisations_eV": 1.7, "polarisation_of_plasmon_and_onset": "in the direction in which the crystal conducts best", "lowest_plasmon_eV": 12.15, "interband_onset_eV": null, "reflectance_percent": {"450 nm": 21, "550 nm": 36, "633 nm": 53, "650 nm": 54}, "permittivity_at_633_nm": {"ε1": -4.2, "ε2": 7.3}, "interband_ε2": {"0.5 eV": 46, "0.75 eV": 37, "1 eV": 32, "1.25 eV": 22, "1.5 eV": 16, "2 eV": 6.6, "3 eV": 4.0, "5 eV": 7.1}, "plasmonic_quality_−ε1/ε2_at_633_nm": 0.58, "colour_CIELAB": {"L*": 68, "a*": 11, "b*": 25, "C*": 27}, "sunlight_absorbed_by_an_opaque_piece_percent": 51, "daylight_through_a_10_nm_film_percent": 60, "width_of_hyperbolic_range_eV": 0.0, "absorption_of_a_small_sphere_in_water_um2_per_um3": {"400 to 700 nm": 29, "700 to 1350 nm": 8.2}, "mean_interband_ε2_from_800_to_2500_nm": 29}, "structure": {"cell": {"a": 7.097, "b": 12.289, "c": 7.073, "beta": 109.75}, "sites": [["Y", "4i", 0.2415, 0, 0.7536], ["Y", "8j", 0.2404, 0.162, 0.2404], ["Pd", "2a", 0, 0, 0], ["Se", "2d", 0, 0.5, 0.5], ["Se", "4g", 0, 0.3348, 0], ["Se", "4h", 0, 0.1736, 0.5]], "relaxed_in": "r²SCAN", "starting_structure": "a calculated one from the Alexandria database"}, "ground_state": {"method": "r²SCAN", "program": "dft", "energy_above_hull_meV_per_atom": 0, "magnetic_order": "none"}, "notes_on_the_results": {"notes": ["The free electrons' plasma energy is 1.88 eV (2.0 at 48° from a, 1.9 at 28° from c and 1.7 along b). The plasmon is given for light polarised in the direction in which the crystal conducts best. That polarisation's ε₁ first rises through zero at 0.46 eV, but with an ε₂ of 48 that is too damped to count as a plasmon. The lowest zero that is sharp, or has little loss, is the plasmon at 12.15 eV.", "Up to 8 eV, the mean ε₂ of the transitions between bands has a local peak of 8.1 at 6.3 eV. For light polarised in the direction in which the crystal conducts best, the ε₂ of the transitions between bands is already over 1 at 0.3 eV, the lowest energy that is looked at, so no onset is given. A clear window, in which it stays under 1 just above the plasmon, is looked for only where the plasmon lies under 5 eV.", "At 633 nm, depending on the polarisation, the reflectance runs from 51 to 55%, a contrast of 4 points.", "Between 0.5 and 5 eV, a small sphere of it in water absorbs with its most prominent peak at 2.20 eV, where its cross-section for each volume is 40 μm² per μm³ and ε is −2.3 + 5.4i for the polarisation that absorbs most. The sphere's plasmon needs ε₁ near −3.5 and a small ε₂.", "From 0.77 eV to 1.15 eV, ε₁ is negative for one polarisation and positive for another, and that is the widest of several such stretches. But to count as hyperbolic it has to be larger in size than ε₂ in both, and no such range is 0.05 eV wide. Within that stretch it comes nearest at 0.97 eV, where ε is −8.5 + 36i along b and 7.8 + 32i at 17° from c."]}, "run_times": {"this_property": ["r²SCAN single point with independent-particle optics (12 atoms, 6×6×6 k-mesh, 199 bands, k·p interpolation between the k-points): 71 s on 16 vCPUs (AMD EPYC)."]}}